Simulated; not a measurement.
{"formula": "K3MnRe2O9", "space_group": "P-3m1", "property": "relaxed structure and formation energy", "method": {"name": "r²SCAN+U (U = 1.7 eV on Mn)", "program": "dft", "known_error": "On oxides and halides with a U in our tests, it missed measured formation enthalpies by 0.03 eV per atom and volumes by 1% on average. Its competing phases and elements may have used any of our builds. Put on one zero, their energies agreed within 0.13 meV per atom in nine of ten, but about one magnetic run in fifty ended in another state."}, "notes": ["A learned potential took the relaxation's first steps, and DFT finished it. No distortion of lower symmetry was looked for, except any that an order of spins or orbitals brings, so the crystal may be unstable against one.", "The values with spin–orbit coupling rest on a further run, with no atom moved and the spins started along c. All the others leave it out.", "The hull is built from a list of measured and predicted phases of these elements, in the same method. Most of those were relaxed by a learned potential and then loosely by DFT, which in a few left the potential's cell as it was.", "The energies of the metals with a U, and of O₂, F₂ and Cl₂, each have a shift that is fitted to measured formation enthalpies.", "The states at the Fermi level are averaged over about 0.1 eV.", "A label such as K1 counts that element's sites, in the structure's order.", "The formation energy is relative to bcc K, Mn's fitted energy, hcp Re and O₂'s fitted energy.", "Our list of phases has no other structure of this formula, so none was compared.", "r²SCAN+U can choose the wrong magnetic order, or give one to a crystal that really has none."], "caution": "Some of these results are doubtful; see the notes after them.", "values": {"formation_energy_eV_per_atom": -2.046, "energy_above_hull_meV_per_atom": 36, "band_gap_eV": 0.0, "states_at_fermi_level_per_eV_per_atom": 0.16, "unenhanced_sommerfeld_coefficient_mJ_per_K2_per_mol_of_atoms": 0.39, "density_g_per_cm3": 6.08, "volume_Å3_per_atom": 12.54, "magnetic_order": "ferromagnetic", "kind_of_order_is_decided_in_this_method": true, "net_moment_μB_per_formula_unit": 4.0, "formation_energy_with_spin_orbit_eV_per_atom": -2.039, "band_gap_with_spin_orbit_eV": 0.0, "states_at_fermi_level_with_spin_orbit_per_eV_per_atom": 0.19, "dimensions_of_bonding": 3, "is_polar": false, "nearest_neighbours_Å": {"Re–O": 1.82, "Mn–O": 2.14, "K–O": 2.76}, "neighbours": {"K1": "12 O (6 at 2.76 and 6 at 2.80 Å) [KO₁₂ cuboctahedron]", "K2": "12 O (6 at 2.81, 3 at 2.83 and 3 at 2.87 Å) [KO₁₂ cuboctahedron]", "Mn": "6 O at 2.14 Å [MnO₆ octahedron]", "Re": "6 O (3 at 1.82 and 3 at 2.00 Å) [ReO₆ octahedron, uneven bonds]", "O1": "2 Re at 2.00 Å (180° apart) and 4 K (2 at 2.80 and 2 at 2.83 Å)", "O2": "1 Re at 1.82 Å, 1 Mn at 2.14 Å (Re–O–Mn 176°) and 4 K (1 at 2.76, 2 at 2.81 and 1 at 2.87 Å)"}, "shortest_distances_of_other_pairs_Å": {"K–Re": 3.42, "K–Mn": 3.43, "K–K": 3.96, "Mn–Re": 3.96}, "lowest_mixture_of_other_formulas": [{"formula": "KReO4", "space_group": "I4_1/a", "share_of_atoms": 0.533, "formation_energy_eV_per_atom": -2.153, "structure_is_from": "the Materials Project"}, {"formula": "K3ReO5", "space_group": "P3_121", "share_of_atoms": 0.2, "formation_energy_eV_per_atom": -2.072, "structure_is_by_analogy": true}, {"formula": "MnO", "space_group": "Fm-3m", "share_of_atoms": 0.133, "formation_energy_eV_per_atom": -1.97, "structure_is_from": "the Materials Project"}, {"formula": "K2ReO3", "space_group": "P6_3/mcm", "share_of_atoms": 0.133, "formation_energy_eV_per_atom": -1.922, "structure_is_by_analogy": true}], "energy_above_that_mixture_meV_per_atom": 36}, "structure": {"cell": {"a": 5.6, "c": 6.927}, "sites": [["K", "1a", 0, 0, 0], ["K", "2d", "1/3", "2/3", 0.3353], ["Mn", "1b", 0, 0, 0.5], ["Re", "2d", "1/3", "2/3", 0.8297], ["O", "3e", 0.5, 0, 0], ["O", "6i", 0.1762, 0.8238, 0.6869]], "relaxed_in": "r²SCAN+U (U = 1.7 eV on Mn)", "before_relaxation": {"source": "a calculated one from the Alexandria database", "space_group": "P-3m1", "cell": {"a": 5.684, "c": 7.026}, "sites": [["K", "1a", 0, 0, 0], ["K", "2d", "1/3", "2/3", 0.3348], ["Mn", "1b", 0, 0, 0.5], ["Re", "2d", "1/3", "2/3", 0.8303], ["O", "3e", 0.5, 0, 0], ["O", "6i", 0.1763, 0.8237, 0.687]]}}, "notes_on_the_results": {"notes": ["Through its 6 O, Mn shares corners with 6 Re. Through its 6 O, Re shares corners with 3 Mn and 3 Re (Re–O–Re 180°). That count leaves out K.", "The Mn ions lie on a symmetry axis and, by a rough count from the net moment, may have their d level partly filled. Uniform strains that split it led to no clearly lower state, but no run started from a Jahn–Teller distortion that alternates from ion to ion. So r²SCAN+U could have missed a gap that needs such a distortion, or an order of the orbitals or charges.", "Occupations of the d shells' natural orbitals, out of 1 for each spin, with U = 1.7 eV on Mn: Mn, majority 0.99 × 2, 0.98 × 3 and minority 0.09 × 2, 0.04 × 3.", "The electrons with a U may settle in several states, and this is the lowest that a search found in this cell.", "Its Fermi level lies about 0.8 eV above a gap of about 0.4 eV, with 1 electron between them for every 15 atoms.", "The crystal comes out as a metal with its U, which suits insulators: a U favours moments, and an order of charges or orbitals that would open a gap can be missed."]}, "run_times": {"relaxation_and_ground_state": ["The learned potential PET-OMat, first guess at the structure, which DFT may not use (15 atoms): 9 s on 4 vCPUs (AMD EPYC).", "r²SCAN+U single point, 9 runs (15 atoms, spin-polarised): from 13 s (36 k-points, light settings) to 23 s (144 k-points, light settings) on 4 vCPUs (Intel Xeon), summing to 2.8 min.", "r²SCAN+U single point, 14 runs (spin-polarised): from 4 s (15 atoms, 100 k-points, light settings) to 1.7 min (30 atoms, 432 k-points) on 16 vCPUs, summing to 6.1 min.", "r²SCAN+U search for the lowest filling of the orbitals, 2 runs (15 atoms, 18 k-points, spin-polarised, light settings): 16 to 19 s each on 4 vCPUs (Intel Xeon).", "r²SCAN+U relaxation, 2 runs (spin-polarised): 18 s (15 atoms, 288 k-points, 6 steps) and 75 s (30 atoms, 120 k-points, 5 steps) on 16 vCPUs (Intel Xeon).", "r²SCAN+U single point with band energies, 3 runs (15 atoms, 864 k-points, spin-polarised): from 16 s (bands at 131 k-points) to 21 s (bands at 11 k-points) on 16 vCPUs, summing to 57 s.", "r²SCAN+U single point with density of states (15 atoms, 5×5×5 k-mesh, 10×10×10 k-mesh for the density of states, spin-polarised): 22 s on 16 vCPUs (Intel Xeon).", "r²SCAN+U+SOC single point with density of states (15 atoms, 5×5×5 k-mesh, 10×10×10 k-mesh for the density of states): 64 s on 16 vCPUs (Intel Xeon).", "Together these used 2.9 vCPU-hours."]}}